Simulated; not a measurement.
{"formula": "Cu2MgCr4S8", "space_group": "R-3m", "property": "band gap and magnetic moments under pressure", "method": {"name": "r²SCAN, from cells of slightly less and more volume with the shape and atoms relaxed, at 0 K", "program": "dft", "known_error": "In our tests of r²SCAN on nine mostly stiff crystals without moments, the gap's dE/d ln V was on average 1.0 eV from the measured one and its dE/dP 7 meV per GPa, though a soft crystal's error per GPa can be many times that, and those tests say nothing of a magnet's slopes."}, "notes": ["The remaining notes are on the crystal's structure and ground state.", "r²SCAN can choose the wrong magnetic order, or give one to a crystal that really has none."], "caution": "Some of these results are doubtful; see the notes after them.", "structure": {"cell": {"a": 7, "c": 17.822}, "sites": [["Cu", "6c", 0, 0, 0.1407], ["Mg", "3a", 0, 0, 0], ["Cr", "3b", 0, 0, 0.5], ["Cr", "9e", 0.5, 0, 0], ["S", "6c", 0, 0, 0.2635], ["S", "18h", 0.1576, 0.8424, 0.5852]], "relaxed_in": "r²SCAN", "starting_structure": "a calculated one from the Materials Project"}, "values": {"gap_slope_with_pressure_meV_per_GPa": 19.1, "gap_slope_with_log_volume_eV": -1.84, "least_direct_gap_slope_with_log_volume_eV": null, "log_moment_slope_with_log_volume": 0.45, "hydrostatic_bulk_modulus_GPa": 96.6}, "ground_state": {"method": "r²SCAN", "program": "dft", "energy_above_hull_meV_per_atom": 20, "band_gap_eV": 0.49, "magnetic_order": "ferromagnetic"}, "notes_on_the_results": {"notes": ["With 2% less and more volume (steps of 0.02 in ln V), and the shape and atoms relaxed, in the same magnetic order, the pressure changes by +2.02 and −1.84 GPa, which is a bulk modulus of 96.6 GPa. Each 1% of volume changes a by 0.37% and c by 0.27%.", "The r²SCAN gap changes by +37 meV when squeezed and by −37 meV when stretched, so dE/d ln V is −1.84 eV and dE/dP is 19.1 meV per GPa.", "The least direct gap changes by −68 meV when squeezed and by −26 meV when stretched. Those make no single slope. The squeezed side alone gives a dE/d ln V of 3.39 eV and the stretched side −1.28, and neither counts as a result.", "The integral of the spin density's size, which is 0.91 μB per atom, changes by −0.88% when squeezed and by +0.91% when stretched, so d ln m/d ln V is 0.45. The net moment doesn't change.", "The remaining notes are on the crystal's structure and ground state.", "The crystal's relaxation began in space group P1 with 15 atoms in the primitive cell, and ended within 0.03 Å of the higher symmetry of space group R-3m.", "Learned potentials relaxed some other structures of this formula and put them higher, and DFT didn't calculate them, so one may still be lower.", "Without a U, the gap in r²SCAN of a compound with moments on an open d shell can be several times too narrow."]}, "run_times": {"this_property": ["r²SCAN relaxation in a fixed cell, 9 runs (15 atoms, 210 k-points, spin-polarised): from 73 s (2 steps) to 4.3 min (4 steps) on 16 vCPUs (Intel Xeon), summing to 22 min.", "r²SCAN single point with band energies, 3 runs (15 atoms, 210 k-points, spin-polarised): from 43 s (bands at 37 k-points) to 1.7 min (bands at 97 k-points) on 16 vCPUs (Intel Xeon), summing to 3.8 min.", "Together these used 6.9 vCPU-hours."]}}